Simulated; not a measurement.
{"title": "Selective deposition: H₂ [hydrogen] on what MoCl₅ [molybdenum pentachloride] leaves on amorphous WO₃ with 4.1 OH per nm² (a model of tungsten's native oxide)", "notation": "A star marks what is bound to the surface. Where an atom is called the face's, it may be the fragment's.", "series": [{"series": "Selective deposition: H₂ [hydrogen] on what MoCl₅ [molybdenum pentachloride] leaves on each surface", "what_changes": "the surface"}, {"series": "Selective deposition: H₂ [hydrogen] on what each precursor leaves on amorphous WO₃ with 4.1 OH per nm² (a model of tungsten's native oxide)", "what_changes": "the precursor"}, {"series": "Selective deposition: each co-reactant on what MoCl₅ [molybdenum pentachloride] leaves on amorphous WO₃ with 4.1 OH per nm² (a model of tungsten's native oxide)", "what_changes": "the co-reactant"}], "method": {"slab": "The slab is a free film of fixed area, which a learned potential quenched from the melt, gave three split water molecules on top, and annealed. r²SCAN+rVV10 then relaxed it, and found no lower form in three anneals of 2 ps from 700 K. Its lower part is held, and its back is bare. It carries the product of the fastest first reaction that was found, O–H* + MoCl₅ → O–MoCl₄* + HCl. For this record DFT relaxed all but the 41 held atoms of the slab's 109 (MoW₂₄H₅O₇₅Cl₄), in a periodic cell of 13.00 by 13.00 Å at 120° (1.46 nm²) that is 30 Å high.", "dft": "Plane-wave PAW DFT, with a cutoff of 540 eV (around which the plane waves fade out), the Γ point alone, Gaussian smearing of 0.01 eV and a dipole correction. Each gas is one molecule in a box, at the same cutoff. Structures were converged on r²SCAN+rVV10's own forces, to 0.03 eV/Å unless a doubt says otherwise, by our optimiser, in which a learned potential only chooses the next point. Each energy is then a single point with a search for lower electronic states, magnetic ones included. The values in HSE06-D3(BJ), optB88-vdW and rev-vdW-DF2 are such single points on r²SCAN+rVV10's structures, and not those methods' own minima or saddles. ωB97M-V was run only where r²SCAN+rVV10 gives the slab a gap of over 1.2 eV in all the states concerned.", "search_for_poses": "The bound state is the lowest unreacted one that the searches for reactions met, so only places near the reacting sites were tried.", "search_for_reactions": "The sorts of reaction were chosen by rule, from the molecule's groups and the face's sites. Each was searched with the potential PET-MAD (PET-MAD-S 1.6, learned from r²SCAN without spin), with D3(BJ) added, from many docked starts at a few sites of each kind, by climbing from half-made bonds and by driving them. A second search with a learned potential proposed further paths. DFT followed the likeliest paths of the likeliest sorts, going by their tops and by how firmly their products are held. A product is its own path's, and a lower one may lie at another site. A saddle has a negative curvature in DFT, and was followed down on both sides. No barrier was searched for between the gas, the bound state and a path's own start. A lower path, or another reaction altogether, may exist.", "warnings": "The optimiser's points go through the program's interface for dynamics, which can warn of a trajectory's energy whenever the search jumps to an unrelated structure. A real change of electronic state at a given structure shows against its single point, and is then listed as a doubt.", "states": "All of these are r²SCAN+rVV10's, unless a key names another method. An atom's number is its place in the cell, and a bonded neighbour is any atom within about 1.3 times the sum of the covalent radii, which at a saddle can be a mere contact. Energies count from the surface before the step, with any arriving gas far away. An imaginary wavenumber is from DFT's curvature along a direction that the optimiser's model gave, so its size is a lower limit. Atoms' moments are Hirshfeld's. A slab's gap and edges are those of the whole thin slab at its k-points, surface states and underside included, so they aren't the material's own. Where a molecule has no bound empty level, its LUMO is a state of its box. The dipole is the whole cell's, and is positive where its positive end is on top. Lists of vibrations hold the other atoms still, and so can give a smaller imaginary one. Positions are those of the molecule and the atoms that hold it, with the vacuum along +z."}, "known_errors": ["This method's transition states missed our check against measurements: r²SCAN+rVV10 put 18 of 19, mostly of small molecules on silicon and metals, lower against the gas than experiments do, and was off by 0.38 eV on average (76% of their mean size, or 3.7 decades in a rate at 250 °C), and rev-vdW-DF2 by 0.30 eV (59%). A second check judged r²SCAN+rVV10's mean errors by pass marks that we fixed beforehand. Its measurements are mostly of small molecules, and its desorptions mostly of weakly bound ones, near 200 K. The 55 free-energy barriers to desorption from metals were 22% off, mostly too high, which passes, but is no better than guessing one value for all (rev-vdW-DF2 was 30% off, mostly too low, and misses). Without Au and Ag r²SCAN+rVV10's error is 32%, which would miss. The 31 on bare oxides and graphite were 18% off, which passes (rev-vdW-DF2 was 29% off, and misses). The 20 prefactors of desorption were 1.5 decades off, mostly too high, which only just passes, but is no better than guessing one value for all. The 16 free-energy barriers to a first reaction on metals were 26% off, mostly too low, which misses (rev-vdW-DF2 was 26% off, mostly too low, and misses). The 14 free-energy barriers to a layer's decomposition on metals were 51% off, mostly too high, which misses, and is no better than guessing one value for all (rev-vdW-DF2 was 50% off, and misses). The worst was four times too high, in a perfect layer that left its fragments no free site, and 3 more layers gave no value. The 10 chances that a precursor reacts at a collision were 4.2 decades off, too high in 8, which misses, and is no better than guessing one value for all (rev-vdW-DF2 was 4.0 decades off, too high in 8, and misses). About half of those references are our estimates from the dose that saturates a face, whereas the calculation is for its best site. The 12 chances that H₂ or CH₄ reacts at a collision with a metal were 1.6 decades off, too high in 12, which passes (rev-vdW-DF2 was 1.0 decades off, too high in 10, and passes). The 43 full layers' densities were 27% off, which misses. On metals the outcome was right for 42 of 43 molecules that react on heating, and 18 of 27 that leave whole, which misses. Another 5 of its slowest cases hadn't ended. No rate was checked for a precursor of Mo, Ru or Hf, on a native oxide, or for any precursor on a layer.", "In r²SCAN+rVV10, 39 bound states moved by 0.02 eV on average (1% of the binding), and by 0.2 eV at most. The tops of 34 fastest reactions moved by 0.11 eV (11% of the barrier): four were lower by 0.1 to 0.5 eV, and three were higher, the worst by 0.8 and 1.2 eV. Once a slower reaction's top fell by 0.5 eV, which made it the fastest. Both searches share their potentials and their rules for sites, so they can miss the same path.", "Outside the rates, energies are electronic ones, extrapolated to no smearing, with no zero-point, thermal or entropy terms and no spin–orbit coupling. They hold for this slab and coverage, and the slab's size wasn't varied for this case.", "The face is one ideal slab, without steps, defects or impurities other than any that its description names, and it carries one such molecule in each cell.", "These are calculated steps on ideal slabs, and no forecast of whether or where a film grows, even where the methods agree. A rule that we built on such steps called 22 of 50 published cases of selective deposition rightly (44%), where always saying “no selectivity” gets 25."], "doubts": ["This is one patch of 1.5 nm² of one glass, whose sites differ from each other and from other patches'. All of its W is W(VI), where a real native oxide has lower oxides and the metal beneath it, which can take or give electrons.", "The fragment is taken as given. By r²SCAN+rVV10 at 250 °C and 10 Pa it forms at 10^0.6 s⁻¹ for each site. That first reaction has doubts of its own.", "Some of these results are doubtful; see the notes after them."], "binding": {"value": {"quantity": "adsorption energy, which is negative where it binds. With its sign turned it's the barrier to desorption, if none lies in the way of adsorption", "eV": {"r²SCAN+rVV10": -0.03, "HSE06-D3(BJ)": -0.05, "optB88-vdW": -0.04, "rev-vdW-DF2": -0.03}, "agreement": "The slab's 4 methods with dispersion agree on the sign, and span 0.02 eV."}, "held_by": "no bond or hydrogen bond, going by distances", "shortest_distances_Å": {"its H to the face's Cl": 3.25}, "states": {"the surface alone": {"bonded_neighbours_Å": {"Cl108": "Mo105 2.29", "Cl109": "Mo105 2.41"}, "bader_charges_e": {"Cl108": -0.44, "Cl109": -0.53}, "moments_muB": {"cell": 1.0, "Mo105": 0.75}, "gap_eV": {"r²SCAN+rVV10": 0.56, "HSE06-D3(BJ)": 1.69}, "band_edges_from_the_vacuum_eV": {"r²SCAN+rVV10": {"highest_filled": -6.67, "lowest_empty": -6.11}, "HSE06-D3(BJ)": {"highest_filled": -7.55, "lowest_empty": -5.86}}, "dipole_e_Å": 0.03}, "the free molecule": {"bonded_neighbours_Å": {"H110": "H111 0.74"}, "bader_charges_e": {"H110": 0.0}, "homo_lumo_gap_eV": {"r²SCAN+rVV10": 10.91, "HSE06-D3(BJ)": 11.49}}, "the bound molecule": {"bonded_neighbours_Å": {"Cl108": "Mo105 2.29", "Cl109": "Mo105 2.41", "H110": "H111 0.74"}, "bader_charges_e": {"Cl108": -0.44, "Cl109": -0.53, "H110": 0.0, "sum over the atoms from the gas": 0.0}, "moments_muB": {"cell": 1.0, "Mo105": 0.75}, "gap_eV": {"r²SCAN+rVV10": 0.57, "HSE06-D3(BJ)": 1.69}, "dipole_e_Å": 0.03}}, "vibrations": {"method": "r²SCAN+rVV10, harmonic, with imaginary wavenumbers written as negative", "moving_atoms": "H2", "zero_point_energy_less_the_reactants_eV": 0.02, "wavenumbers_per_cm": [4412, 129, 89, 73, 59, -91]}, "positions_Å": "Mo105 8.69 -3.40 17.63; Cl108 7.58 -1.63 18.57; Cl109 6.54 -4.48 17.59; H110 6.09 -3.57 20.70; H111 6.34 -3.87 21.33"}, "notes_on_the_binding": ["HSE06-D3(BJ)'s values are less sure, since the program warned of the surface alone and the bound molecule (dispersion reference change)."], "reactions": [{"sort": "transfer of its hydrogen to the fragment's Cl", "equation": "MoCl₄* + H₂ → MoHCl₃* + HCl", "reacting_bonds": {"where_the_path's_search_began": "at the grafted Mo, with the molecule's hydrogen going straight to the Cl", "bonds_to_form": ["H111–Cl107", "Mo105–H110"], "bonds_to_break": ["H110–H111"], "bonds_free_to_break_or_stay": ["Mo105–Cl107"]}, "outcome": "One saddle was found on the path. The product has a lower form, which DFT relaxed from another start, and the way to it wasn't calculated. DFT relaxed another start at this site to a minimum with the by-product still adsorbed, and that gives the products on the surface. No way to it was joined.", "values": [{"quantity": "barrier, from the bound molecule to the highest saddle", "eV": {"r²SCAN+rVV10": 0.96, "HSE06-D3(BJ)": 0.96, "optB88-vdW": 1.05, "rev-vdW-DF2": 1.01}, "agreement": "The slab's 4 methods with dispersion span 0.09 eV, or 9% of r²SCAN+rVV10's value."}, {"quantity": "energy of the highest saddle, from the reactants apart", "eV": {"r²SCAN+rVV10": 0.93, "HSE06-D3(BJ)": 0.91, "optB88-vdW": 1.02, "rev-vdW-DF2": 0.98}, "agreement": "The slab's 4 methods with dispersion agree on the sign, and span 0.11 eV, or 12% of r²SCAN+rVV10's value."}, {"quantity": "reaction energy with all the products on the surface, from the reactants apart", "eV": {"r²SCAN+rVV10": 0.62, "HSE06-D3(BJ)": 0.38, "optB88-vdW": 0.67, "rev-vdW-DF2": 0.65}, "agreement": "The slab's 4 methods with dispersion agree on the sign, and span 0.29 eV, or 47% of r²SCAN+rVV10's value."}, {"quantity": "reaction energy with the by-product in the gas, from the reactants apart", "eV": {"r²SCAN+rVV10": 0.92, "HSE06-D3(BJ)": 0.72, "optB88-vdW": 0.99, "rev-vdW-DF2": 0.91}, "agreement": "The slab's 4 methods with dispersion agree on the sign, and span 0.27 eV, or 29% of r²SCAN+rVV10's value."}, {"quantity": "the same, with the product in its settled form", "eV": {"r²SCAN+rVV10": 0.69, "HSE06-D3(BJ)": 0.58, "optB88-vdW": 0.82, "rev-vdW-DF2": 0.75}, "agreement": "The slab's 4 methods with dispersion agree on the sign, and span 0.24 eV, or 35% of r²SCAN+rVV10's value."}, {"quantity": "desorption energy of the by-product, which includes the surface's relaxation afterwards, with no barrier searched for", "eV": {"r²SCAN+rVV10": 0.3, "HSE06-D3(BJ)": 0.34, "optB88-vdW": 0.32, "rev-vdW-DF2": 0.26}, "agreement": "The slab's 4 methods with dispersion agree on the sign, and span 0.08 eV, or 27% of r²SCAN+rVV10's value."}], "notes": ["Where two minima follow each other on the path, the saddle between them wasn't located. They can differ in conformation or in bonding.", "HSE06-D3(BJ)'s values are less sure, since the program warned of the surface before the step, the path's start, the saddle, the path's end, the surface after the step, the settled product and the products together on the surface (dispersion reference change)."], "states": [{"state": "the path's start", "is": "a minimum", "energy_eV": -0.03, "lengths_Å": {"H111–Cl107": 3.55, "Mo105–H110": 4.03, "H110–H111": 0.74, "Mo105–Cl107": 2.26}, "bonded_neighbours_Å": {"Mo105": "O54 1.87, O78 2.15, Cl107 2.26, Cl108 2.29, Cl106 2.29, Cl109 2.41", "Cl107": "Mo105 2.26", "H110": "H111 0.74", "H111": "H110 0.74"}, "bader_charges_e": {"Mo105": 2.31, "Cl107": -0.41, "H110": 0.0, "H111": 0.0, "sum over the atoms from the gas": 0.0}, "moments_muB": {"cell": 1.0, "Mo105": 0.75}, "gap_eV": {"r²SCAN+rVV10": 0.57, "HSE06-D3(BJ)": 1.69}, "dipole_e_Å": 0.03}, {"state": "intermediate 1", "is": "a minimum", "energy_eV": -0.02, "lengths_Å": {"H111–Cl107": 3.23, "Mo105–H110": 4.39, "H110–H111": 0.74, "Mo105–Cl107": 2.26}}, {"state": "the saddle", "is": "a saddle", "energy_eV": 0.93, "lengths_Å": {"H111–Cl107": 1.33, "Mo105–H110": 1.71, "H110–H111": 1.47, "Mo105–Cl107": 2.75}, "angles_deg": {"H110–H111–Cl107": 133, "Mo105–Cl107–H111": 62, "H111–H110–Mo105": 100, "Cl107–Mo105–H110": 65}, "imaginary_wavenumber_per_cm": 451, "bonded_neighbours_Å": {"Mo105": "H110 1.71, O54 1.94, O78 2.00, Cl106 2.27, Cl109 2.36, Cl108 2.42, Cl107 2.75", "Cl107": "H111 1.33, Mo105 2.75", "H110": "Mo105 1.71", "H111": "Cl107 1.33"}, "bader_charges_e": {"Mo105": 2.19, "Cl107": -0.29, "H110": -0.21, "H111": 0.34}, "moments_muB": {"cell": 1.0, "Mo105": 0.71}, "gap_eV": {"r²SCAN+rVV10": 0.66, "HSE06-D3(BJ)": 1.7}, "dipole_e_Å": 0.33}, {"state": "the path's end", "is": "a minimum", "energy_eV": 0.77, "lengths_Å": {"H111–Cl107": 1.29, "Mo105–H110": 1.66, "H110–H111": 2.61, "Mo105–Cl107": 2.69}, "bonded_neighbours_Å": {"Mo105": "H110 1.66, O54 1.96, O78 1.99, Cl106 2.27, Cl109 2.40, Cl108 2.43, Cl107 2.69", "Cl107": "H111 1.29, Mo105 2.69", "H110": "Mo105 1.66", "H111": "Cl107 1.29"}, "bader_charges_e": {"Mo105": 2.15, "Cl107": -0.24, "H110": -0.14, "H111": 0.35}, "moments_muB": {"cell": 1.0, "Mo105": 0.71}, "gap_eV": {"r²SCAN+rVV10": 0.7, "HSE06-D3(BJ)": 1.7}, "dipole_e_Å": 0.41}, {"state": "the surface after the step", "is": "a minimum", "lengths_Å": {"Mo105–H110": 1.66}, "bonded_neighbours_Å": {"Mo105": "H110 1.66, O78 1.98, O54 2.04, Cl106 2.24, Cl109 2.30, Cl108 2.31", "H110": "Mo105 1.66"}, "bader_charges_e": {"Mo105": 2.11, "H110": -0.14}, "moments_muB": {"cell": 1.0, "Mo105": 0.75}, "gap_eV": {"r²SCAN+rVV10": 0.66, "HSE06-D3(BJ)": 1.7}, "band_edges_from_the_vacuum_eV": {"r²SCAN+rVV10": {"highest_filled": -6.37, "lowest_empty": -5.71}, "HSE06-D3(BJ)": {"highest_filled": -7.15, "lowest_empty": -5.45}}, "dipole_e_Å": 0.26}, {"state": "the leaving gas", "is": "a molecule of HCl", "lengths_Å": {"H111–Cl107": 1.28}, "bonded_neighbours_Å": {"Cl107": "H111 1.28", "H111": "Cl107 1.28"}, "bader_charges_e": {"Cl107": -0.29, "H111": 0.29}, "homo_lumo_gap_eV": {"r²SCAN+rVV10": 7.77, "HSE06-D3(BJ)": 8.29}}, {"state": "the settled product", "bonded_neighbours_Å": {"Mo105": "H110 1.63, O78 2.01, O54 2.05, O4 2.28, Cl108 2.30, Cl109 2.31, Cl106 2.37", "H110": "Mo105 1.63"}, "bader_charges_e": {"Mo105": 2.13, "H110": -0.05}, "moments_muB": {"cell": 1.0, "Mo105": 0.72}, "gap_eV": {"r²SCAN+rVV10": 0.5, "HSE06-D3(BJ)": 1.6}, "dipole_e_Å": 0.13}, {"state": "the products together on the surface", "bonded_neighbours_Å": {"Mo105": "H110 1.66, O78 1.97, O54 2.02, Cl106 2.24, Cl109 2.31, Cl108 2.33", "Cl107": "H111 1.30", "H110": "Mo105 1.66", "H111": "Cl107 1.30"}, "bader_charges_e": {"Mo105": 2.11, "Cl107": -0.33, "H110": -0.15, "H111": 0.34}, "moments_muB": {"cell": 1.0, "Mo105": 0.75}, "gap_eV": {"r²SCAN+rVV10": 0.7, "HSE06-D3(BJ)": 1.75}, "dipole_e_Å": 0.29}], "vibrations_at_its_top": {"method": "r²SCAN+rVV10, harmonic, with imaginary wavenumbers written as negative", "moving_atoms": "H2Cl", "zero_point_energy_less_the_reactants_eV": 0.1, "wavenumbers_per_cm": [2421, 1784, 978, 696, 365, 138, 102, 91, -443]}, "positions_Å": {"the saddle": "O54 9.22 -4.52 16.23; O78 8.43 -2.22 15.80; Mo105 8.62 -3.21 17.52; Cl106 10.63 -2.29 18.06; Cl107 9.52 -5.30 19.07; Cl108 7.49 -1.16 18.13; Cl109 6.55 -4.30 17.72; H110 8.32 -3.03 19.19; H111 8.91 -4.29 19.68", "the surface after the step": "O54 9.21 -4.53 16.19; O78 8.35 -2.17 15.84; Mo105 8.70 -3.10 17.56; Cl106 10.43 -3.93 18.72; Cl108 9.07 -0.91 18.22; Cl109 6.70 -4.22 17.72; H110 8.10 -2.90 19.09"}}], "rates": {"about": "Rates are by transition-state theory, from each named method's energies on r²SCAN+rVV10's structures, with a value for each temperature. The spread is the range of the methods' logarithms. rev-vdW-DF2 and optB88-vdW are close kin, so their agreement shows little. Gases are ideal, with their translation, rigid rotation, symmetry number and spin. Calculated vibrations are r²SCAN+rVV10's harmonic ones, of the whole molecule and of the surface's light atoms that it engages. A small imaginary one counts as real, and any under 50 cm⁻¹ is raised to that. Every site is taken to cover 0.2 nm², to match the calculated one, to ignore its neighbours and to trap each molecule that strikes it while it's empty. Desorption follows from that by detailed balance. “At once” marks a constant over kT/h, about 10¹³ s⁻¹, where this theory fails and no spread is given. A reaction's rate is how fast an unreacted site is converted for good, if that were its only reaction. A product can fall back until its by-product leaves, or until a further step uses it up, which is assumed to take a second. Only the time that a site spends unreacted is counted, so a rate can exceed that step's. The rate includes the wait for a molecule, so it can't exceed the collisions, and methods that all reach that limit may still differ on the barrier. Tunnelling, other conformers and a weakly bound molecule's free gliding are left out, so the spread isn't the whole error. These are single steps on an ideal face, and not rates of growth.", "celsius": [150, 250, 350, 450], "gas_pressure_Pa": 10, "log10_collisions_with_a_site_per_second": [5.3, 5.2, 5.2, 5.1], "the_whole_molecule": {"vibrations": "calculated", "entropy_of_adsorption_J_per_mol_K_at_250_C_and_1_bar": -45, "desorption": {"log10_prefactor_per_second_at_250_C": 11.3, "log10_rate_constant_per_second": {"r²SCAN+rVV10": [12.1, 11.9, 11.8, 11.7], "rev-vdW-DF2": [12.0, 11.9, 11.8, 11.7], "optB88-vdW": [11.9, 11.8, 11.7, 11.6], "HSE06-D3(BJ)": [11.8, 11.8, 11.7, 11.6], "spread": [0.3, 0.1, 0.1, 0.1]}}, "log10_share_of_sites_taken_if_it_did_not_react": {"r²SCAN+rVV10": [-6.8, -6.7, -6.7, -6.6], "rev-vdW-DF2": [-6.8, -6.7, -6.6, -6.6], "optB88-vdW": [-6.7, -6.6, -6.6, -6.5], "HSE06-D3(BJ)": [-6.6, -6.5, -6.5, -6.5], "spread": [0.2, 0.2, 0.2, 0.1]}}, "reactions": [{"equation": "MoCl₄* + H₂ → MoHCl₃* + HCl", "vibrations": "calculated", "over_its_transition_state_from_the_bound_molecule": {"log10_prefactor_per_second_at_250_C": 9.4, "arrhenius_activation_energy_eV_at_250_C": {"r²SCAN+rVV10": 0.94, "rev-vdW-DF2": 0.99, "optB88-vdW": 1.04, "HSE06-D3(BJ)": 0.94}, "log10_rate_constant_per_second": {"r²SCAN+rVV10": [-1.8, 0.4, 1.8, 2.8], "rev-vdW-DF2": [-2.4, -0.1, 1.4, 2.5], "optB88-vdW": [-2.9, -0.5, 1.0, 2.2], "HSE06-D3(BJ)": [-1.8, 0.4, 1.8, 2.9], "spread": [1.1, 0.9, 0.8, 0.7]}}, "log10_reverse_rate_constant_per_second": {"r²SCAN+rVV10": [9.1, 9.8, 10.2, 10.6], "rev-vdW-DF2": [9.0, 9.7, 10.2, 10.5], "optB88-vdW": [8.8, 9.5, 10.1, 10.4], "HSE06-D3(BJ)": [6.5, 7.7, 8.5, 9.1], "spread": [2.6, 2.1, 1.7, 1.5]}, "desorption_of_its_by_product": {"log10_prefactor_per_second_at_250_C": 14.9, "arrhenius_activation_energy_eV_at_250_C": {"r²SCAN+rVV10": 0.23, "optB88-vdW": 0.25, "HSE06-D3(BJ)": 0.27}, "log10_rate_constant_per_second": {"r²SCAN+rVV10": [12.1, 12.7, 13.0, "at once"], "rev-vdW-DF2": [12.7, "at once", "at once", "at once"], "optB88-vdW": [11.9, 12.5, 12.9, 13.2], "HSE06-D3(BJ)": [11.7, 12.3, 12.7, 13.0], "spread": [1.0, null, null, null]}}, "log10_chance_that_a_colliding_molecule_reacts_before_it_leaves": {"r²SCAN+rVV10": [-13.9, -11.6, -10.0, -8.9], "rev-vdW-DF2": [-14.4, -12.0, -10.4, -9.2], "optB88-vdW": [-14.8, -12.4, -10.7, -9.5], "HSE06-D3(BJ)": [-13.6, -11.4, -9.9, -8.7], "spread": [1.2, 1.0, 0.8, 0.8]}, "log10_rate_per_site_per_second": {"r²SCAN+rVV10": [-8.6, -6.4, -4.9, -3.8], "rev-vdW-DF2": [-9.1, -6.8, -5.2, -4.1], "optB88-vdW": [-9.6, -7.2, -5.5, -4.3], "HSE06-D3(BJ)": [-8.4, -6.2, -4.7, -3.6], "spread": [1.2, 1.0, 0.8, 0.7]}}]}, "notes_on_the_results": {"doubts": ["D3's coefficients for W switch near these structures, by a step of about 0.13 eV for each such atom, so HSE06-D3(BJ)'s values are less sure."]}, "run_times": ["r²SCAN+rVV10 relaxation, with the learned potential PET-MAD choosing the steps, 7 runs (109 to 111 atoms): 226 to 760 s each on 16 vCPUs (AMD EPYC, Intel Xeon).", "r²SCAN+rVV10 single point, with a search for lower electronic states, 11 runs (109 to 111 atoms): 128 to 426 s each on 16 vCPUs (AMD EPYC, Intel Xeon).", "r²SCAN+rVV10 relaxation of a molecule in the DFT code, with the learned potential PET-MAD choosing the steps, 2 runs (2 atoms): 9 to 13 s each on 8 vCPUs (AMD EPYC).", "r²SCAN+rVV10 single point of a molecule in the DFT code, with a search for lower electronic states, 2 runs (2 atoms): 11 to 18 s each on 8 vCPUs (AMD EPYC).", "search for the step's paths with the learned potential PET-MAD and D3(BJ) (111 atoms): 2,620 s on 16 vCPUs (Intel Xeon).", "first guesses at the step's saddles with the learned potential PET-MAD and D3(BJ) (111 atoms): 331 s on 16 vCPUs (AMD EPYC).", "searches for saddles and their ends with a learned potential, and not DFT, 3 runs (111 atoms): 14 to 101 s each on one shared H100.", "turning groups about their bonds, with no energies: 3 s on 4 vCPUs (AMD EPYC).", "checks of the proposed structures with the learned potential PET-MAD and D3(BJ) (111 atoms): 221 s on 8 vCPUs (Intel Xeon).", "r²SCAN+rVV10 search for saddles and their ends in the DFT code, with the learned potential PET-MAD choosing the steps (111 atoms): 6,454 s on 32 vCPUs (Intel Xeon).", "anneals by molecular dynamics, and relaxations with a learned potential, and not DFT (109 atoms): 55 s on one shared H100.", "rev-vdW-DF2 single point of a molecule in the DFT code, with a search for lower electronic states, 2 runs (2 atoms): 9 to 10 s each on 8 vCPUs (AMD EPYC).", "optB88-vdW single point of a molecule in the DFT code, with a search for lower electronic states, 2 runs (2 atoms): 9 to 10 s each on 8 vCPUs (AMD EPYC).", "HSE06-D3(BJ) single point of a molecule in the DFT code, with a search for lower electronic states, 2 runs (2 atoms): 9 s each on 8 vCPUs (AMD EPYC).", "rev-vdW-DF2 single point, with a search for lower electronic states, 3 runs (109 to 111 atoms): 87 to 267 s each on 16 vCPUs (AMD EPYC, Intel Xeon).", "optB88-vdW single point, with a search for lower electronic states, 3 runs (109 to 111 atoms): 91 to 117 s each on 16 vCPUs (AMD EPYC).", "HSE06-D3(BJ) single point, with a search for lower electronic states, 3 runs (109 to 111 atoms): 429 to 527 s each on 16 vCPUs (AMD EPYC).", "rev-vdW-DF2 single points on 4 structures in the DFT code, with a search for lower electronic states (111 atoms): 548 s on 16 vCPUs (Intel Xeon).", "optB88-vdW single points on 4 structures in the DFT code, with a search for lower electronic states (111 atoms): 777 s on 16 vCPUs (Intel Xeon).", "HSE06-D3(BJ) single points on 4 structures in the DFT code, with a search for lower electronic states (111 atoms): 1,631 s on 16 vCPUs (AMD EPYC).", "r²SCAN+rVV10 force constants by finite differences in the DFT code, 7 runs (109 to 111 atoms): 345 to 697 s each on 16 vCPUs (AMD EPYC, Intel Xeon).", "r²SCAN+rVV10 force constants by finite differences in the DFT code, 2 runs (2 atoms): 25 to 56 s each on 8 vCPUs (AMD EPYC, Intel Xeon)."]}